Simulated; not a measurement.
{"material": "amorphous SiO₂/largely crystalline HfO₂ with an oxide layer of 75% Ga and 25% Sc", "family": "dipole layers between amorphous silica and largely crystalline hafnia", "design": {"dopant": "Sc", "codopant": "Ga", "share": 75}, "added_cations_1e14_per_cm2": {"Ga": 5.44, "Sc": 1.81}, "method": "Learned potentials made this structure. NEP89 quenched the two films, and PET-MAD relaxed them, and then, with every mass set to 25 u, melted the middle of the stack at 5000 K, held it at 3200 K for 4.5 ps, cooled it to 1400 K in 9 ps and then to 100 K, and relaxed it. r²SCAN at 500 eV (PAW, Γ point, dipole correction) then relaxed it for up to 12 steps, towards 0.12 eV/Å. Atoms tagged 0 stayed where the potentials put them, and those tagged 2 moved as one body. The undoped stacks' and crystalline oxides' values were calculated beforehand in the DFT code, with the same PAW files. A threshold shift is the vacuum step of a blank, which is the same stack with a layer of HfO₂, less this stack's.", "check_against_measurements": "This method missed its check: for six elements, differences between mean shifts were 0.32 V off, where 0.25 was allowed and predicting no change gives 0.44. That supports a large change's direction, and not its size. The other quantities are unchecked. No measured shift was compared for Ga. Measured with Sc alone, in other stacks: −0.05 V for a whole film of its oxide, with fixed charge taken out (Adachi et al., ECS Transactions 11(4), 157, 2007).", "limits": "There is no silicon channel, gate metal or fixed charge, and the layer was put at the interface by hand. The potentials have no explicit long-range electrostatics. PET-MAD's energies favour large dipoles more than r²SCAN's do, so it probably exaggerates differences between layers. The slab's free faces can set its gap. The melt's height is fixed by an assumed volume for each oxide, which the added thickness mostly repeats.", "note": "This is one small glass. Its step scatters from glass to glass by 0.6 to 1.2 V, depending on the layer, so only the mean of many is a prediction. A state's shares are as the DFT code divides it among the atoms, and another division would give other shares.", "zero_of_the_shifts": "The blank only adds HfO₂ to HfO₂, which should shift nothing, yet its vacuum step lies 0.26 ± 0.05 V from that of the stack with no layer, for an unknown cause. So the zero of these shifts is unsure by about that much, and those from the blank were mostly more negative than the measured ones.", "threshold_shift_of_all_cells_V": {"mean": 0.043, "standard_error": 0.068, "cells": 127, "mean_from_the_stack_with_no_layer": 0.308}, "r2SCAN": {"vacuum_step_hafnia_less_silica_eV": -2.498, "slab_gap_eV": 3.621, "highest_filled_state_shares": {"O": 0.95, "Si": 0.03, "Hf": 0.0, "Ga": 0.01, "Sc": 0.0}, "lowest_empty_state_shares": {"O": 0.45, "Si": 0.0, "Hf": 0.55, "Ga": 0.0, "Sc": 0.0}, "threshold_shift_V": 0.997, "largest_force_left_eV_per_angstrom": 0.684, "dopants": {"Ga": {"effective_coordination_number": 4.23, "oxygen_bond_angstrom": 1.876, "share_of_its_oxygens_on_Si": 0.26, "share_of_its_oxygens_on_Hf": 0.63}, "Sc": {"effective_coordination_number": 4.3, "oxygen_bond_angstrom": 2.057, "share_of_its_oxygens_on_Si": 0.56, "share_of_its_oxygens_on_Hf": 0.56}}, "Si_O_Si_bridges": 42, "oxygens_on_one_Si": 12, "O_O_bonds": 0}, "structure_from_the_learned_potentials": {"cell_angstrom": [10.5, 10.5, 29.0], "elements": "O Si O O O O Si O O O Si O O O Si O O Si O Si O Si O O O Si O Si Si O Si Si O O O O Si O O O O O Si O O O O O Si Si Si Si O O O O O O O O Si O O Si Si Si O O Si O Si O O Hf O Hf Hf Hf Hf O Hf O Hf Hf O O Hf O Hf O Hf O Hf O O Hf O O O Hf O Hf O O O O O O O O O O Hf O O O O O O O O O O O Hf Hf Hf O Hf O O Hf O O O O Hf O Hf O Hf O O O Ga O O O O O Ga O Ga Ga O Sc Sc O O O Ga O O Ga", "tags": "01010000100110100100010101110100001000111101111011010101101111101001001111221122122112121211222211111221222112212122211112221221111212111222212111111111111111111111", "positions_angstrom": [[2.121, 7.28, 5.386], [6.551, 8.436, 10.07], [10.264, 1.556, 8.121], [0.794, 8.977, 13.57], [2.691, 8.242, 7.875], [8.355, 8.876, 6.94], [4.831, 10.38, 6.27], [0.05, 10.174, 6.16], [4.867, 0.115, 16.4], [6.27, 8.581, 8.508], [0.687, 0.964, 6.897], [1.308, 0.452, 11.874], [1.419, 2.494, 10.059], [10.127, 7.461, 5.757], [0.784, 0.056, 13.362], [0.096, 8.623, 8.173], [5.405, 4.219, 6.536], [4.847, 5.019, 10.226], [1.073, 3.748, 7.726], [0.381, 2.865, 8.88], [3.674, 9.359, 5.691], [8.805, 3.495, 10.852], [3.021, 3.514, 5.863], [7.477, 7.158, 10.375], [0.8, 4.905, 5.402], [6.032, 2.462, 11.094], [7.828, 6.716, 15.684], [4.247, 8.348, 13.621], [0.868, 6.426, 5.97], [4.989, 3.428, 10.33], [1.425, 3.586, 6.15], [3.498, 0.993, 8.492], [4.831, 1.484, 5.795], [4.603, 10.494, 7.862], [7.128, 9.598, 11.101], [6.742, 6.724, 6.778], [9.913, 8.779, 6.71], [4.023, 2.496, 8.094], [3.15, 0.623, 10.001], [1.443, 5.891, 12.371], [5.446, 0.97, 11.032], [8.354, 4.954, 11.395], [6.857, 8.356, 7.022], [3.368, 5.561, 10.57], [3.355, 7.523, 12.495], [9.685, 2.807, 11.961], [5.759, 5.605, 11.425], [1.055, 6.288, 7.588], [2.466, 6.656, 11.33], [7.286, 6.104, 11.588], [1.317, 7.613, 8.478], [6.71, 6.573, 14.548], [0.813, 2.128, 5.747], [6.958, 1.797, 15.678], [2.126, 0.716, 7.64], [3.981, 2.644, 19.426], [3.215, 2.226, 12.046], [6.137, 9.443, 6.026], [9.674, 3.723, 9.504], [1.614, 7.378, 10.115], [2.226, 1.48, 11.027], [7.483, 2.639, 10.411], [5.856, 5.206, 14.746], [5.452, 5.758, 7.149], [5.565, 9.964, 11.523], [3.242, 7.932, 6.358], [4.287, 6.706, 6.542], [5.511, 7.76, 14.604], [4.372, 2.923, 6.551], [5.309, 5.519, 8.756], [1.316, 4.955, 13.735], [6.187, 2.822, 12.651], [8.453, 1.028, 17.477], [9.467, 4.144, 19.184], [2.518, 3.456, 21.593], [4.268, 4.87, 22.079], [3.652, 4.432, 16.261], [9.626, 0.367, 18.912], [4.267, 10.117, 22.092], [6.022, 5.982, 21.799], [6.235, 8.809, 19.497], [9.516, 3.452, 21.597], [0.767, 4.867, 22.079], [2.536, 9.445, 19.555], [0.609, 9.875, 20.06], [2.517, 0.73, 21.796], [9.352, 7.598, 19.711], [4.266, 8.743, 23.564], [2.013, 3.006, 19.407], [7.764, 3.495, 23.552], [3.994, 1.078, 18.014], [7.37, 6.736, 13.072], [9.518, 2.201, 23.181], [2.517, 8.704, 21.609], [4.264, 3.498, 23.55], [0.769, 10.116, 22.092], [2.278, 0.939, 19.118], [7.476, 7.299, 19.75], [4.452, 10.139, 19.916], [4.517, 8.549, 16.699], [9.529, 8.838, 18.236], [7.77, 4.868, 22.082], [0.767, 6.302, 23.61], [7.89, 10.077, 19.933], [4.268, 1.059, 23.609], [6.015, 3.458, 21.595], [6.015, 8.705, 21.609], [0.841, 4.623, 20.014], [2.728, 2.254, 16.881], [0.768, 1.058, 23.611], [0.77, 3.496, 23.55], [1.621, 7.662, 18.925], [2.518, 7.449, 23.188], [4.486, 7.837, 18.845], [7.773, 6.302, 23.613], [9.517, 0.725, 21.801], [6.02, 0.73, 21.799], [4.37, 5.11, 19.928], [9.715, 6.065, 18.509], [6.415, 9.144, 17.518], [3.258, 8.534, 14.906], [9.519, 5.98, 21.795], [9.516, 8.701, 21.608], [4.268, 6.303, 23.608], [5.746, 3.595, 19.208], [7.766, 10.115, 22.094], [6.018, 2.206, 23.18], [1.27, 3.358, 13.604], [3.158, 6.252, 18.78], [10.47, 2.301, 19.06], [2.434, 4.512, 17.947], [2.518, 2.206, 23.178], [0.522, 7.41, 16.22], [2.516, 5.982, 21.794], [5.964, 1.646, 18.413], [4.205, 3.043, 14.787], [6.339, 3.277, 14.48], [7.768, 1.056, 23.614], [9.519, 7.448, 23.188], [0.768, 8.743, 23.564], [6.02, 7.451, 23.19], [10.449, 2.467, 15.702], [7.763, 8.742, 23.566], [1.949, 0.79, 14.444], [9.865, 2.59, 13.744], [3.787, 6.478, 16.87], [2.938, 9.505, 17.533], [5.013, 8.666, 10.654], [5.288, 4.127, 17.35], [9.907, 0.741, 13.76], [2.885, 2.294, 13.784], [0.498, 0.022, 17.231], [8.685, 2.501, 16.257], [6.66, 0.546, 17.017], [0.054, 5.632, 14.486], [9.483, 5.871, 16.266], [1.464, 7.462, 14.507], [2.579, 5.394, 14.681], [4.886, 9.709, 12.99], [7.619, 4.341, 19.88], [1.258, 1.312, 16.174], [8.396, 3.508, 14.532], [8.877, 4.049, 17.266], [0.733, 8.693, 17.418]]}, "structure_after_r2SCAN": {"cell_angstrom": [10.5, 10.5, 29.0], "elements": "O Si O O O O Si O O O Si O O O Si O O Si O Si O Si O O O Si O Si Si O Si Si O O O O Si O O O O O Si O O O O O Si Si Si Si O O O O O O O O Si O O Si Si Si O O Si O Si O O Hf O Hf Hf Hf Hf O Hf O Hf Hf O O Hf O Hf O Hf O Hf O O Hf O O O Hf O Hf O O O O O O O O O O Hf O O O O O O O O O O O Hf Hf Hf O Hf O O Hf O O O O Hf O Hf O Hf O O O Ga O O O O O Ga O Ga Ga O Sc Sc O O O Ga O O Ga", "tags": "01010000100110100100010101110100001000111101111011010101101111101001001111221122122112121211222211111221222112212122211112221221111212111222212111111111111111111111", "positions_angstrom": [[2.121, 7.28, 5.386], [6.559, 8.526, 10.067], [10.264, 1.556, 8.121], [0.666, 9.135, 13.808], [2.691, 8.242, 7.875], [8.355, 8.876, 6.94], [4.831, 10.38, 6.27], [0.05, 10.174, 6.16], [4.379, 0.774, 16.379], [6.27, 8.581, 8.508], [0.687, 0.964, 6.897], [1.177, 0.463, 11.933], [1.347, 2.503, 10.111], [10.127, 7.461, 5.757], [0.596, 0.183, 13.434], [0.096, 8.623, 8.173], [5.405, 4.219, 6.536], [4.821, 5.141, 10.243], [1.073, 3.748, 7.726], [0.381, 2.865, 8.88], [3.674, 9.359, 5.691], [8.713, 3.595, 10.746], [3.021, 3.514, 5.863], [7.532, 7.28, 10.328], [0.8, 4.905, 5.402], [5.851, 2.582, 10.943], [7.514, 7.157, 15.556], [4.096, 8.701, 13.421], [0.868, 6.426, 5.97], [4.684, 3.548, 10.388], [1.425, 3.586, 6.15], [3.498, 0.993, 8.492], [4.831, 1.484, 5.795], [4.603, 10.494, 7.862], [7.057, 9.756, 11.054], [6.742, 6.724, 6.778], [9.913, 8.779, 6.71], [4.023, 2.496, 8.094], [3.052, 0.618, 10.004], [1.28, 5.994, 12.218], [5.412, 1.074, 10.601], [8.546, 5.105, 11.361], [6.857, 8.356, 7.022], [3.435, 5.844, 10.655], [3.113, 7.804, 12.46], [9.405, 2.688, 11.841], [5.92, 5.568, 11.371], [1.055, 6.288, 7.588], [2.364, 6.831, 11.328], [7.408, 6.201, 11.517], [1.317, 7.613, 8.478], [6.56, 6.91, 14.291], [0.813, 2.128, 5.747], [6.349, 2.606, 15.852], [2.126, 0.716, 7.64], [3.33, 3.234, 19.443], [3.064, 2.213, 12.116], [6.137, 9.443, 6.026], [9.639, 3.73, 9.434], [1.527, 7.476, 10.095], [2.129, 1.453, 11.056], [7.25, 3.035, 10.267], [5.735, 5.537, 14.454], [5.452, 5.758, 7.149], [5.465, 10.146, 11.331], [3.242, 7.932, 6.358], [4.287, 6.706, 6.542], [5.413, 8.06, 14.126], [4.372, 2.923, 6.551], [5.309, 5.519, 8.756], [0.99, 5.242, 13.622], [5.967, 2.647, 12.543], [7.949, 1.488, 17.328], [8.791, 4.703, 19.122], [1.784, 4.135, 21.554], [3.535, 5.55, 22.039], [3.032, 4.714, 16.221], [8.902, 0.946, 18.95], [3.534, 10.797, 22.053], [5.289, 6.662, 21.759], [5.54, 9.38, 19.479], [8.783, 4.132, 21.558], [0.034, 5.547, 22.039], [1.781, 10.126, 19.445], [-0.09, 10.55, 20.041], [1.784, 1.41, 21.757], [8.663, 8.08, 19.738], [3.533, 9.423, 23.525], [1.357, 3.63, 19.441], [7.03, 4.174, 23.512], [3.443, 1.671, 18.029], [7.47, 6.911, 12.954], [8.785, 2.881, 23.141], [1.784, 9.384, 21.569], [3.531, 4.178, 23.51], [0.036, 10.795, 22.053], [1.615, 1.611, 19.011], [6.793, 7.902, 19.835], [3.732, 10.712, 19.877], [3.989, 9.216, 16.683], [8.786, 9.383, 18.3], [7.036, 5.547, 22.043], [0.034, 6.982, 23.57], [7.143, 10.775, 19.908], [3.535, 1.738, 23.57], [5.282, 4.137, 21.555], [5.282, 9.385, 21.57], [0.116, 5.245, 19.981], [2.263, 2.776, 16.724], [0.035, 1.737, 23.571], [0.037, 4.176, 23.51], [0.998, 8.297, 18.849], [1.785, 8.128, 23.149], [3.957, 8.314, 18.705], [7.04, 6.981, 23.573], [8.784, 1.404, 21.762], [5.287, 1.41, 21.759], [3.602, 5.736, 19.902], [9.021, 6.631, 18.474], [5.844, 9.767, 17.542], [3.21, 8.979, 14.777], [8.786, 6.66, 21.755], [8.783, 9.381, 21.568], [3.534, 6.983, 23.569], [5.055, 4.262, 19.223], [7.033, 10.795, 22.055], [5.285, 2.885, 23.14], [0.955, 3.625, 13.561], [2.488, 6.848, 18.59], [9.776, 2.854, 19.123], [1.739, 5.02, 17.901], [1.785, 2.886, 23.139], [0.06, 7.744, 16.273], [1.783, 6.662, 21.754], [5.388, 2.328, 18.437], [3.839, 3.483, 14.713], [5.941, 3.613, 14.191], [7.035, 1.736, 23.575], [8.786, 8.128, 23.149], [0.035, 9.423, 23.525], [5.286, 8.13, 23.15], [10.015, 2.782, 15.632], [7.03, 9.422, 23.526], [1.654, 1.065, 14.52], [9.535, 2.695, 13.638], [2.908, 7.133, 16.681], [2.516, 10.191, 17.523], [5.0, 8.711, 10.626], [4.575, 4.91, 17.413], [9.694, 0.851, 13.79], [2.563, 2.554, 13.773], [0.003, 0.428, 17.293], [8.239, 2.999, 16.122], [6.11, 1.205, 17.038], [-0.212, 5.943, 14.441], [9.106, 6.264, 16.133], [1.426, 7.699, 14.827], [2.258, 5.709, 14.586], [4.649, 10.082, 12.74], [6.941, 4.98, 19.817], [0.802, 1.636, 16.14], [8.046, 3.668, 14.285], [8.458, 4.524, 17.154], [-0.149, 9.113, 17.368]]}, "run_times": ["melt and quench of 2 cells with the learned potential PET-MAD, 64 runs (164 atoms): 2,055 to 5,384 s each on 4 vCPUs (AMD EPYC, Intel Xeon).", "r²SCAN relaxation, 128 runs (164 atoms): 103 to 858 s each on 16 vCPUs (AMD EPYC, Intel Xeon).", "HSE06 single point, 4 runs (164 atoms): 388 to 704 s each on 16 vCPUs (AMD EPYC, Intel Xeon)."]}